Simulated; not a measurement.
{"formula": "HfTi4Al", "space_group": "Cmmm", "property": "altermagnetism and spin splitting", "method": {"name": "r²SCAN", "program": "dft", "known_error": "Its classing of a given order agreed with a second analysis for all 137 antiferromagnets in our tests, so it is as sure as the calculated order and structure."}, "notes": ["The values leave out spin–orbit coupling."], "caution": "The crystal's structure or ground state is in some doubt; see the notes after the results.", "structure": {"cell": {"a": 4.161, "b": 12.388, "c": 4.125}, "sites": [["Hf", "2a", 0, 0, 0], ["Ti", "4i", 0, 0.3297, 0], ["Ti", "4j", 0, 0.1676, 0.5], ["Al", "2c", 0.5, 0, 0.5]], "relaxed_in": "r²SCAN", "starting_structure": "a calculated one from the Alexandria database"}, "values": {"is_altermagnet": false, "largest_spin_moment_within_a_sphere_μB": 0.39}, "ground_state": {"method": "r²SCAN", "program": "dft", "energy_above_hull_meV_per_atom": 68, "magnetic_order": "antiferromagnetic", "kind_of_order_is_decided_in_this_method": false}, "notes_on_the_results": {"notes": ["In the calculated order, spins are opposed in all of the Ti2–Ti2 pairs at 2.92 Å and in none at 4.12 Å. An element's sites are numbered as they come in the structure. The real crystal's pattern can be another.", "It isn't an altermagnet, since an inversion takes one spin's atoms to the other's, which makes the two spins' bands the same at every k-point. None of the orders that were searched is one.", "The remaining notes are on the crystal's structure and ground state.", "The magnetic order is undecided, since the lowest states are too close to rank with confidence. DFT often gives a metal weak moments that the real one lacks, so this one's may not be real."]}}